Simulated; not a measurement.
{"formula": "CuAlOTe", "space_group": "P4/nmm", "property": "band gap", "method": {"name": "HSE06, without phonons or spin–orbit coupling", "program": "dft", "known_error": "In our tests HSE06 left no gap in two magnets that are measured to have one of about 1 eV or more."}, "notes": ["The calculation keeps the crystal's symmetry, so it could miss a gap that needs orbitals or charges to order, or atoms to pair."], "values": {"band_gap_eV": 0.0}, "structure": {"origin_choice": 2, "cell": {"a": 3.589, "c": 9.859}, "sites": [["Cu", "2a", 0.75, 0.25, 0], ["Al", "2c", 0.25, 0.25, 0.4225], ["O", "2b", 0.75, 0.25, 0.5], ["Te", "2c", 0.25, 0.25, 0.8072]], "relaxed_in": "r²SCAN", "starting_structure": "a calculated one from the Open Quantum Materials Database"}, "ground_state": {"method": "r²SCAN", "program": "dft", "energy_above_hull_meV_per_atom": 461, "band_gap_eV": 0.0, "band_gap_with_spin_orbit_eV": 0.0, "magnetic_order": "antiferromagnetic", "kind_of_order_is_decided_in_this_method": false}, "notes_on_the_results": {"notes": ["The remaining notes are on the crystal's structure and ground state.", "The magnetic order is undecided, since the lowest states are too close to rank with confidence. Each spin is spread over several atoms or lies between them. The spin density's absolute value adds up to 0.52 μB per formula unit, and the moments within atomic spheres, without their signs, to 0.10. The state that counts as parallel spins has a net moment of 0.46 μB per formula unit. DFT often gives a metal weak moments that the real one lacks, so this one's may not be real."]}, "run_times": {"this_property": ["HSE06 single point with band energies (16 atoms, 98 k-points, bands at 6 k-points, spin-polarised): 18 min on 16 vCPUs (Intel Xeon).", "PBEsol+U single point (16 atoms, 16 k-points, spin-polarised): 9 s on 4 vCPUs (Intel Xeon).", "HSE06 single point (16 atoms, 98 k-points, spin-polarised): 9.5 min on 16 vCPUs (Intel Xeon).", "Together these used 7.4 vCPU-hours."]}}